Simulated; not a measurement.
{"formula": "CaLa5Ga6", "space_group": "Cmmm", "property": "Bader charges", "method": {"name": "r²SCAN, with Bader's analysis of the density", "program": "our DFT code", "known_error": "In our tests on over 100 crystals, our DFT code's and VASP's mean charges of an element differed by 0.01 e in the median, and by about 0.3 e at most, in perchlorates, where our DFT code's match a calculation with all the electrons."}, "notes": ["A Bader charge is not an oxidation state: in a salt it's usually smaller, and in an alloy it also counts how the atoms share the space.", "Our own script averages the atoms' charges, and gives any maximum of the density on a bond between two like atoms of a non-metal or metalloid to those atoms.", "Electrons between the atoms, as in an electride, count as an atom's unless the density has a maximum there."], "values": {"mean_charges_e": {"Ca": 1.31, "La": 1.2, "Ga": -1.22}, "mean_basin_volumes_Å3": {"Ca": 14.8, "La": 24.8, "Ga": 29.7}}, "structure": {"cell": {"a": 5.29, "b": 15.918, "c": 7.535}, "sites": [["Ca", "2a", 0, 0, 0], ["La", "2d", 0, 0, 0.5], ["La", "4i", 0, 0.3387, 0], ["La", "4j", 0, 0.3292, 0.5], ["Ga", "4l", 0, 0.5, 0.2505], ["Ga", "8n", 0, 0.1634, 0.2425]], "relaxed_in": "r²SCAN", "starting_structure": "a calculated one from the Alexandria database"}, "ground_state": {"method": "r²SCAN", "program": "our DFT code", "energy_above_hull_meV_per_atom": 77, "magnetic_order": "none"}, "run_times": {"this_property": ["Our DFT code, r²SCAN single point with Bader charges (12 atoms, 320 k-points): 18 s on 16 vCPUs (AMD EPYC)."]}}